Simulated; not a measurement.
{"material": "amorphous Si₆₄Ge₃₆ oxide", "nominal_atomic_percent": {"Ge": 12.0, "O": 66.67, "Si": 21.33}, "how_its_cells_were_made": "The learned potential PET-MAD-S 1.6 cooled 6 melts of about 100 atoms (starting temperature 3900 to 4500 K) at 87 to 99 K/ps, with its pressure corrected to DFT's, to 45% of their starting temperature, and then to 300 K in a few ps. VASP, in r²SCAN+rVV10 without spin, then relaxed each glass's atoms and volume at 0 K. Springs kept the hot anions from pairing. So fast a quench leaves more disorder than a real glass has, and the composition may really crystallise or unmix.", "cells": 6, "density": {"method": "The volume that VASP's r²SCAN+rVV10 gave after the learned potential's quench.", "known_error": "It was 4% from the measured density (root mean square) in 45 oxide glasses and dense films.", "g_per_cm3": 2.77}, "thermal_conductivity": {"method": "Calculated by the harmonic theory of Allen and Feldman, in r²SCAN+rVV10 without spin, by our plane-wave PAW DFT code. That relaxed each cell's atoms again at its volume, to 0.003 eV/Å, and found its force constants by perturbation theory, at 500 eV and Γ. They were interpolated to 4×4×4 wavevectors, with the long-ranged forces of the Born charges. A mode's diffusivity sums its couplings to the others by the heat flux, and we gave that sum's delta function a Gaussian's standard deviation of 1.4 meV, which is four spacings of the lower half of the modes. The modes have Bose–Einstein statistics, and the structure is frozen at every temperature. Anharmonicity, the long free paths of sound waves, any electrons' heat and a film's interfaces are left out.", "known_error": "It usually reads low, and it failed its check on films. For about 55 bulk oxide glasses at room temperature, it gave a median 0.8 of the measured value, and 0.65 to 1.1 for eight in ten. About a quarter of those were measured as diffusivities, which we multiplied by our own heat capacities. For 19 oxide and nitride films the median was 0.8 too, but that range was 0.5 to 1.6, and it predicted the changes between one laboratory's films no better than assuming none. In–Zn and In–Ga–Zn oxides read 0.45 to 0.75, and no oxide of Hf or Zr could be checked. Other temperatures are nearly unchecked, and the cold values can be much lower still, as Si₃N₄'s was at 100 K.", "numerical_tests": "In tests on three to fourteen oxide cells each, other k-points, a higher cutoff or HSE06 moved the value at 300 K by under 2%. Twice the atoms moved Al₂O₃'s by 2%, and SiO₂'s by −1 ± 8%. VASP's force constants, with our own sum, agreed within 3% in two cells.", "at_300_k_w_per_m_k": 0.733, "its_standard_error_over_the_cells": 0.01, "by_cell_at_300_k_w_per_m_k": {"1": 0.697, "2": 0.735, "3": 0.726, "4": 0.801, "5": 0.715, "6": 0.729}, "thermal_diffusivity_at_300_k_mm2_per_s": 0.428, "by_temperature_w_per_m_k": {"100 K": 0.422, "150 K": 0.552, "200 K": 0.634, "250 K": 0.691, "300 K": 0.733, "400 K": 0.792, "500 K": 0.829, "600 K": 0.853}}, "minimum_thermal_conductivity": {"method": "Cahill and Pohl's formula, for comparison, with the speeds of sound from Voigt's averages of VASP's r²SCAN+rVV10 elastic constants. For those a learned potential proposed how the ions follow a strain.", "known_error": "For about 75 oxides and nitrides, the value at 300 K was a median 1.0 times the measured one, and 0.7 to 1.6 for eight in ten. Such cells' Young's moduli average about a fifth under the measured ones, so the speeds are probably a tenth low.", "longitudinal_and_transverse_speeds_km_per_s": [5.05, 3.05], "at_300_k_w_per_m_k": 0.91, "at_high_temperature_w_per_m_k": 1.0}, "thermodynamics": {"method": "Our harmonic sums over the same r²SCAN+rVV10 modes of our DFT code, at constant volume.", "known_error": "They weren't checked against measurements. They leave out anharmonicity, expansion, the glass transition and the configurational entropy.", "heat_capacity_j_per_g_k": {"100 K": 0.24, "150 K": 0.363, "200 K": 0.464, "250 K": 0.548, "300 K": 0.617, "400 K": 0.722, "500 K": 0.792, "600 K": 0.839}, "vibrational_entropy_at_300_k_j_per_k_and_mole_of_atoms": 15.8, "zero_point_energy_mev_per_atom": 95.8}, "vibrations": {"method": "Our sums over the same harmonic r²SCAN+rVV10 modes and Allen–Feldman diffusivities of our DFT code, with the cells pooled. A participation ratio is 1 where all atoms share a mode's energy equally.", "known_error": "They weren't checked against measurements. In four cells of various glasses, VASP's wavenumbers agreed within about 5 cm⁻¹ (root mean square). So small a cell describes the lowest band poorly, and overstates a localised mode's participation ratio.", "columns": ["per cent of the modes", "their mean diffusivity in mm²/s", "per cent of the conductivity at 300 K", "their mean participation ratio at Γ", "per cent of the infrared intensity at Γ, by the Born charges of every cell"], "by_wavenumber_per_cm": {"0 to 100": [7.5, 0.857, 23.5, 0.45, 0.1], "100 to 200": [13.2, 0.683, 32.1, 0.46, 0.6], "200 to 300": [14.2, 0.454, 21.3, 0.44, 3.2], "300 to 400": [12.6, 0.285, 10.7, 0.42, 5.5], "400 to 500": [9.5, 0.208, 5.1, 0.36, 6.7], "500 to 600": [6.0, 0.15, 1.9, 0.25, 3.2], "600 to 700": [6.8, 0.138, 1.7, 0.23, 3.8], "700 to 800": [5.8, 0.146, 1.2, 0.21, 4.5], "800 to 900": [4.8, 0.077, 0.4, 0.11, 11.0], "900 to 1000": [6.1, 0.111, 0.5, 0.12, 23.6], "1000 to 1100": [7.3, 0.201, 0.9, 0.18, 26.3], "1100 to 1200": [5.4, 0.241, 0.6, 0.15, 10.5], "1200 to 1300": [0.9, 0.121, 0.0, 0.05, 1.1]}}, "dielectric_response": {"method": "Perturbation theory in r²SCAN+rVV10 by our DFT code, on a shifted 2×2×2 mesh, with the ions' part from the harmonic modes at Γ. One soft mode can dominate that part in a cell, so these are medians over every cell.", "known_error": "These weren't themselves checked against measurements. In 356 oxide cells both constants were a median 2% above those of a method in VASP, whose static constant erred by about 25% against measured oxides. That one was 1.6 to 1.8 times too high for five of nine films with much La or Zr, and only 0.4 to 0.6 of the four highest measured constants, those of Nb₂O₅, SrTa₂O₆, LaLuO₃ and a bismuth borate.", "electronic_dielectric_constant": 2.31, "static_dielectric_constant": 4.4, "mean_born_charges_e": {"Ge": 3.21, "O": -1.61, "Si": 3.25}}, "run_times": ["r²SCAN+rVV10 relaxation, perturbation theory with a field and Allen–Feldman sums in our DFT code, 6 runs (99 to 102 atoms): 477 to 583 s each on 16 vCPUs (AMD EPYC)."]}